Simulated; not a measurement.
{"formula": "CaZn(CO3)2", "space_group": "R-3", "property": "point defect", "of": {"defect": "Zn vacancy"}, "method": {"name": "r²SCAN supercell at one k-point, searched from several starting structures in PBEsol, corrected for its size, and set against HSE06's band edges", "program": "VASP 6.6.1, with our DFT code for the band edges and the permittivity, and pydefect 0.10.1 for the correction", "known_error": "This sort of defect wasn't checked systematically, but donors' levels deeper than 0.1 eV were 0.4 eV from measured ones on average, and anion vacancies' 0.6 eV, and localised holes were up to 0.8 eV too deep; formation energies were 0.5 eV off for Schottky and Frenkel pairs, nearly all in halides, and a like calculation of neutral oxygen vacancies was 0.8 eV off."}, "notes": ["Charges from +2 to −2 were calculated, in a supercell of 80 atoms whose images lie 9.6 Å apart. There, at one mean-value k-point, away from Γ, VASP relaxed 22 defect structures with PBEsol, and then, with r²SCAN, the best at each charge that the defect held. A relaxation stops, often at its first step in the second functional, once it is predicted to gain under 4 meV more in the first or 8 meV in the second, and that gain is counted. One that runs out of steps may have up to 50 meV left. The size correction (after Kumagai and Oba) uses a static permittivity of 8.0 to 9.9 by axis.", "At a charge of 0 or above, the vacancy's holes can bond the anions around it in many ways. So further starting structures brought those anions together, or moved one towards the empty site. The most promising new structures, if any, were also relaxed in r²SCAN, and count where it finds them clearly lower. A still lower one isn't ruled out.", "The remaining notes are on the crystal's structure and ground state.", "The gap in r²SCAN is typically 20 to 30% too narrow, by our tests."], "caution": "Some of these results are doubtful; see the notes after them.", "values": {"host_band_gap_eV": 6.18, "stable_charges": [0, -1, -2], "further_charges_may_be_stable": true, "transition_levels": [{"charges": "0/-1", "above_valence_band_eV": null, "below_conduction_band_eV": null}, {"charges": "-1/-2", "above_valence_band_eV": 2.13, "below_conduction_band_eV": 4.05, "kind": "hole localised at the defect"}], "formation_energy_with_fermi_level_at_valence_band_top_eV": {"+2": 4.08, "0": null, "-1": 4.56, "-2": 6.69}, "formation_energy_with_fermi_level_in_mid_gap_eV": 0.51, "growth_for_these_energies": {"favours_the_defect": "most", "chemical_potentials_from_elements_at_0_K_eV": {"Zn": -2.67}, "in_equilibrium_with": ["O₂ gas at 1000 K and 1 bar", "solid ZnCO₃ from the Materials Project", "solid CO₂ from the Materials Project"]}, "opposite_growth": {"chemical_potentials_from_elements_at_0_K_eV": {"Zn": -0.97}, "in_equilibrium_with": ["elemental C", "solid ZnCO₃ from the Materials Project", "solid ZnO from the Materials Project"], "adds_to_formation_energy_eV": 1.7}, "unpaired_electrons": {"-1": 1, "-2": 0}, "capture_of_a_carrier": {"charge_before": -1, "captures": "electron", "zero_phonon_line_eV": 4.05, "relaxation_energy_eV": 1.35, "mean_phonon_energy_meV": 95, "huang_rhys_factor": null, "classical_barrier_to_nonradiative_capture_eV": 1.35, "emission_peak_if_radiative_eV": 2.7, "emission_width_at_300_K_eV": 0.87}}, "structure": {"cell": {"a": 4.812, "c": 16.017}, "sites": [["Ca", "3a", 0, 0, 0], ["Zn", "3b", 0, 0, 0.5], ["C", "6c", 0, 0, 0.2423], ["O", "18f", 0.0275, 0.2799, 0.2436]], "relaxed_in": "r²SCAN", "starting_structure": "a calculated one from the Materials Project"}, "ground_state": {"method": "r²SCAN", "program": "our DFT code", "energy_above_hull_meV_per_atom": 1, "magnetic_order": "none"}, "notes_on_the_results": {"notes": ["Aligned by the mean electrostatic potential, HSE06's valence-band top lies 0.94 eV below r²SCAN's, and its conduction-band bottom 0.48 eV above r²SCAN's, whose gap is 4.75 eV with the supercell's settings. Unless it is said below, a deep level stays put while those edges move, so its depth changes by that edge's shift.", "The level (0/−1) isn't given: a further hole may well be held like the one before it, but this method can't show how deeply. At the level (−1/−2) the hole is localised on a pair of O that were 2.24 Å apart. Its energy is taken from the orbital that it empties, in the distorted cell with that orbital filled, since r²SCAN would spread it out, and moves with the valence-band top from r²SCAN to HSE06.", "At a charge of −2, its 6 nearest O (at first 2.10 Å away) move about 0.3 Å outwards. At a charge of +2, one O atom nearby moves 1.7 Å towards the site, and then has 2 O at 1.43 to 1.48 Å. At a charge of −1 the defect has the localised hole. It is shared by two O, which close from 2.24 to 2.12 Å and hold 60% and 26% of its orbital.", "At a charge of −1 the defect can capture an electron from the conduction-band bottom, which frees 4.05 eV. The atoms then move, by 5.2 amu^½ Å in mass-weighted distance, and give 1.35 eV to phonons, so the emission peaks at 2.70 eV. Of that relaxation, 0.42 eV is the correction for the cell's size, mostly for the ions' polarisation beyond it. The motion and its forces are only those within the cell. By the forces that set off that motion, the phonons' mean energy is 95 meV, and so the Huang–Rhys factor is 14. That makes the band 0.84 eV wide at half its height in the cold, and 0.87 eV at 300 K. The two states' parabolas cross 1.4 eV up, which is the classical barrier to capture without light. Any error in HSE06's gap passes into these energies. Stiff modes rule the phonons' mean energy, and far softer ones the atoms' motion, so that Huang–Rhys factor can't be trusted. The electron is taken from its band's edge, though by this method it first traps itself in this crystal, by 0.84 eV, which would lower the zero-phonon line by as much. In our tests in GaN, this method's emission peaks were 0.15 to 0.9 eV too low.", "These further numbers aren't settled. A state at a charge of 0 isn't counted, since this method can't put a further, loosely held hole on the same footing as the trapped first one. If it is counted, then by r²SCAN's own states, at +2, +1, 0, −1 and −2, without the trapped one, (0/−1) lies 1.05 eV above the valence-band top.", "With the Fermi level at the valence-band top, Ca on Zn's site and a distant vacancy of Ca together cost 1.9 eV less, so there this vacancy may turn into such a pair. By this method a hole also traps itself in the perfect crystal, by 0.79 eV, so no more than the rest of its depth binds it to the defect. Whether a charge more positive than 0 is stable isn't known, since that turns on an energy that this method can't give.", "These numbers aren't settled, and are only for information. With the Fermi level at the valence-band top, the formation energy came out at 4.59 eV at a charge of +1 and 4.31 eV or less at 0. A bound isn't a run's energy, but that of the next charge with a weakly bound carrier added.", "O₂ is taken as no richer than at 1000 K and 1 bar, and all else is at 0 K. With the Fermi level less than 2.83 eV below the conduction-band bottom its energy is below zero, so it would form until it had pushed the Fermi level back.", "Only the nearest neighbours are listed, so longer bonds may be left out. HSE06 often makes so wide a gap too narrow, by a few tenths of an eV or, in the widest, by over 2 eV, so levels may lie further from one edge or both than is given, and one just inside the true gap may be missed. The edges' error also passes into the formation energies of charged states, and of those with a shallow or localised carrier."]}, "run_times": {"this_property": ["Our DFT code, r²SCAN single point (10 atoms, 98 k-points): 5 s on 4 vCPUs (AMD EPYC).", "Our DFT code, HSE06 single point with band energies (10 atoms, 4×4×4 k-mesh, bands at 2 k-points): 18 s on 16 vCPUs (AMD EPYC).", "Our DFT code, r²SCAN single point with band energies (10 atoms, 196 k-points, bands at 4 k-points): 7 s on 4 vCPUs (AMD EPYC).", "Our DFT code, r²SCAN DFPT Γ-point phonons, permittivity and Born charges with their ground state (10 atoms, 98 k-points, further k-points of its own for the field's response): 14 s on 16 vCPUs (AMD EPYC).", "pydefect, finite-size charge corrections, 25 runs: 1 to 3 s each on 4 vCPUs (AMD EPYC), summing to 50 s.", "Its runs, timed or not, include those on the perfect crystal, and any on an element, but not those behind its hull of competing phases."]}}